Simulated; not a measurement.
{"formula": "TlCaSBr", "space_group": "R3m", "property": "spin–orbit splittings at the band edges", "method": {"name": "r²SCAN with spin–orbit coupling", "program": "dft", "known_error": "In our tests on 11 semiconductors with no atom heavier than tellurium, r²SCAN's split-off energies were typically 5% under the measured ones (in Carrier and Wei, arXiv:cond-mat/0403409), while its gaps are usually too narrow, and its spin splittings have had only one test against measurement (Sakano et al., arXiv:1205.3005)."}, "notes": ["The bands, and so the gap, were made self-consistent with spin–orbit coupling, with no atom moved.", "Coordinates of k are in the reciprocal axes of the conventional cell.", "The remaining notes are on the crystal's structure and ground state.", "Without spin–orbit coupling, the gap in r²SCAN+rVV10 of a halide of Tl or Pb is typically about 10% too narrow.", "With spin–orbit coupling a gap in r²SCAN+rVV10 is usually too narrow, so it needn't be nearer the real one than the gap without."], "values": {"r²SCAN_gap_without_the_coupling_eV": 2.7, "r²SCAN_gap_with_the_coupling_eV": 2.52, "valence_top_at": "zone-boundary point k = (0, 0, 1.5)", "conduction_bottom_at": "near k = (0.31, 0.31, 1.5)", "valence_spin_splitting_meV": 0, "valence_spin_splitting_coefficient_α_eV_Å": "under 0.05", "conduction_spin_splitting_meV": 590}, "structure": {"cell": {"a": 4.102, "c": 23.835}, "sites": [["Tl", "3a", 0, 0, 0], ["Ca", "3a", 0, 0, 0.1937], ["S", "3a", 0, 0, 0.5881], ["Br", "3a", 0, 0, 0.7866]], "relaxed_in": "r²SCAN+rVV10", "starting_structure": "a calculated one from the Alexandria database"}, "ground_state": {"method": "r²SCAN+rVV10", "program": "dft", "energy_above_hull_meV_per_atom": 61, "magnetic_order": "none"}, "notes_on_the_results": {"notes": ["Without the coupling, neither edge is a threefold level that lies clear of the other bands, so no split-off energy is given.", "Spins at the valence edge: the band's two branches lie within 1 meV of each other. Near the zone-boundary point k = (0, 0, 1.5) they have no splitting that is linear in k, or one with a coefficient under 0.05 eV Å. The fit gives about 0.022, which is too small to be resolved here.", "Spins at the conduction edge: the band's two branches lie 586 meV apart, with their spins along [0 0 1]. The edge is a valley away from the k-points at which time reversal makes them meet, so it has no linear coefficient. Of such points the band comes nearest to the edge at the zone-boundary point k = (0.5, 0, 0.5), 59 meV higher, near which its branches part by 2αk, with α of 0.55 eV Å along [0 1 0], 0.46 roughly along [2 1 0], and next to nothing at right angles to both."]}, "run_times": {"this_property": ["r²SCAN single point, 2 runs (4 atoms): 7 s (100 k-points) and 10 s (392 k-points) on 4 vCPUs (Intel Xeon).", "r²SCAN single point with band energies, 2 runs (4 atoms, 100 k-points): 8 s (bands at 27 k-points) and 12 s (bands at 68 k-points) on 4 vCPUs (Intel Xeon).", "r²SCAN+SOC single point with band energies (4 atoms, 100 k-points, with a search for the band edges over many further k-points): 13 s on 16 vCPUs (Intel Xeon).", "Together these used 5.9 vCPU-minutes."]}}